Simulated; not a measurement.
{"formula": "U2H2I3Br", "space_group": "P3m1", "property": "band gap", "method": {"name": "HSE06, without phonons or spin–orbit coupling", "program": "dft", "known_error": "We have no test on such magnets, and in our tests on four magnetic dioxides of actinides HSE06 missed the measured gap by 0.3 eV on average."}, "notes": ["The least direct gap is taken within one spin.", "Whether the gap is direct is judged in the zone of the magnetic cell, which is twice as large as the crystal's primitive cell and folds its bands.", "Spin–orbit coupling, which is left out, splits a partly filled f shell, and may change this gap markedly.", "The remaining notes are on the crystal's structure and ground state.", "A partly filled 5f shell has several states in r²SCAN, and a calculation can end in one that is up to 0.1 eV per atom above the lowest, with another gap and another ranking of the magnetic orders.", "The ground state's moments on uranium are the spins alone, without the orbital moments that spin–orbit coupling brings. The real moments on uranium, and their order, may be quite different, or they may vanish.", "r²SCAN puts the filled 5f levels of uranium too high and the empty ones too low, so the real gap may be much wider than r²SCAN's, as it was by 1.5 to 2 eV in our tests of three dioxides.", "r²SCAN+rVV10 can choose the wrong magnetic order, or give one to a crystal that really has none."], "caution": "Some of these results are doubtful; see the notes after them.", "structure": {"cell": {"a": 4.067, "c": 15.169}, "sites": [["U", "1a", 0, 0, 0], ["U", "1a", 0, 0, 0.4854], ["H", "1b", "1/3", "2/3", 0.4876], ["H", "1c", "2/3", "1/3", 0.9999], ["I", "1b", "1/3", "2/3", 0.1441], ["I", "1b", "1/3", "2/3", 0.8559], ["I", "1c", "2/3", "1/3", 0.6294], ["Br", "1c", "2/3", "1/3", 0.3587]], "relaxed_in": "r²SCAN+rVV10", "starting_structure": "a calculated one from the Open Quantum Materials Database"}, "values": {"band_gap_eV": 1.92, "gap_type": "between opposite spins", "least_direct_gap_eV": 1.96, "band_gap_with_spin_orbit_eV": null}, "ground_state": {"method": "r²SCAN+rVV10", "program": "dft", "energy_above_hull_meV_per_atom": 1, "band_gap_eV": 0.79, "band_gap_with_spin_orbit_eV": 0.69, "magnetic_order": "ferrimagnetic"}, "notes_on_the_results": {"notes": ["The valence top is in the spin of the negative moments, and the conduction bottom in the other.", "HSE06's state is the lower of two that were found with the d or f orbitals filled differently, by 2 meV per atom.", "HSE06 with spin–orbit coupling isn't set up here for magnets. The change that the coupling makes in r²SCAN+rVV10 would leave a gap of 1.82 eV, but what it does to this partly filled shell there needn't hold in HSE06.", "The remaining notes are on the crystal's structure and ground state.", "Its opposed U moments are equal, as in an antiferromagnet, and it counts as ferrimagnetic only because the cell that was calculated lacks the symmetry that relates their sites in the structure that is given.", "In its magnetic order, a distortion shifts atoms by up to 0.02 Å, which is averaged out in the structure that is given."]}, "run_times": {"this_property": ["HSE06 single point with band energies, 2 runs (16 atoms, 15 k-points, bands at 5 k-points, spin-polarised): 20 to 24 min each on 16 vCPUs (Intel Xeon).", "PBEsol+U single point, 2 runs (16 atoms, 10 k-points, spin-polarised): 81 s to 9.1 min each on 4 vCPUs (Intel Xeon).", "PBEsol+U search for the lowest filling of the orbitals (16 atoms, 10 k-points, spin-polarised, light settings): 12 min on 4 vCPUs (Intel Xeon).", "Together these used 13 vCPU-hours."]}}